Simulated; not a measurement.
{"formula": "InTa3Se6", "space_group": "P6_3/mcm", "property": "relaxed structure and formation energy", "method": {"name": "r²SCAN+rVV10", "program": "dft"}, "notes": ["A learned potential took the relaxation's first steps, and DFT finished it. No distortion of lower symmetry was looked for, except any that an order of spins or orbitals brings, so the crystal may be unstable against one.", "The values with spin–orbit coupling rest on a further run, with no atom moved. All the others leave it out.", "The hull is built from a list of measured and predicted phases of these elements, in the same method. Most of those were relaxed by a learned potential and then loosely by DFT, which in a few left the potential's cell as it was.", "In our tests the cohesive energies of 22 transition metals missed by 0.4 eV per atom on average, and a compound carries its elements' errors in proportion.", "The states at the Fermi level are averaged over about 0.1 eV.", "A label such as Ta1 counts that element's sites, in the structure's order.", "The formation energy is relative to fcc In, bcc Ta and trigonal Se.", "Our list of phases has no other structure of this formula, so none was compared."], "values": {"formation_energy_eV_per_atom": -0.857, "energy_above_hull_meV_per_atom": 4, "cohesive_energy_eV_per_atom": 5.25, "band_gap_eV": 0.0, "states_at_fermi_level_per_eV_per_atom": 0.49, "unenhanced_sommerfeld_coefficient_mJ_per_K2_per_mol_of_atoms": 1.16, "density_g_per_cm3": 7.56, "volume_Å3_per_atom": 24.84, "magnetic_order": "none", "formation_energy_with_spin_orbit_eV_per_atom": -0.855, "band_gap_with_spin_orbit_eV": 0.0, "states_at_fermi_level_with_spin_orbit_per_eV_per_atom": 0.52, "dimensions_of_bonding": 3, "is_polar": false, "nearest_neighbours_Å": {"Ta–Se": 2.59, "In–Se": 3.08}, "neighbours": {"In": "6 Se at 3.08 Å", "Ta1": "6 Se at 2.60 Å and 6 Ta at 3.46 Å [TaSe₆ trigonal prism]", "Ta2": "6 Se at 2.59 Å and 6 Ta at 3.46 Å [TaSe₆ trigonal prism]", "Se": "3 Ta (2 at 2.59 and 1 at 2.60 Å) and 1 In at 3.08 Å"}, "shortest_distances_of_other_pairs_Å": {"In–Ta": 4.0}, "lowest_mixture_of_other_formulas": [{"formula": "TaSe2", "space_group": "P6_3/mmc", "share_of_atoms": 0.6, "formation_energy_eV_per_atom": -0.938, "structure_is_from": "the Materials Project"}, {"formula": "InTaSe2", "space_group": "P-6m2", "share_of_atoms": 0.4, "formation_energy_eV_per_atom": -0.748, "structure_is_from": "the Materials Project"}], "energy_above_that_mixture_meV_per_atom": 4}, "structure": {"cell": {"a": 5.992, "c": 15.98}, "sites": [["In", "2b", 0, 0, 0], ["Ta", "2a", 0, 0, 0.25], ["Ta", "4c", "1/3", "2/3", 0.25], ["Se", "12k", 0.3345, 0, 0.1464]], "relaxed_in": "r²SCAN+rVV10", "before_relaxation": {"source": "a guess, made by putting other elements into another crystal's structure, and relaxing or resizing it with learned potentials", "space_group": "P6_3/mcm", "cell": {"a": 6.049, "c": 16.583}, "sites": [["In", "2b", 0, 0, 0], ["Ta", "2a", 0, 0, 0.25], ["Ta", "4c", "1/3", "2/3", 0.25], ["Se", "12k", 0.3325, 0, 0.1506]]}}, "notes_on_the_results": {"notes": ["Through its 6 Se, In shares faces with 2 Ta, and corners with 12 Ta. Through its 6 Se, Ta1 shares faces with 2 In, and edges with 6 Ta. Through its 6 Se, Ta2 shares edges with 6 Ta, and corners with 6 In.", "The relaxed crystal is itself among the listed phases, one built by analogy with a form of PbTa₃S₆.", "No lower state came from starting with parallel or opposed spins. The first, coarse run had moments, which died in the relaxation."], "on_the_method": {"known_error": "On compounds with a large volume per atom in our tests, it missed measured formation enthalpies by 0.06 eV per atom and volumes by 1.7% on average. Its competing phases and elements may have used any of our builds. Put on one zero, their energies agreed within 0.13 meV per atom in nine of ten, but about one magnetic run in fifty ended in another state."}}, "run_times": {"relaxation_and_ground_state": ["The learned potential PET-MAD, first guess at the structure, which DFT may not use (20 atoms): 9 s on 4 vCPUs (Intel Xeon).", "r²SCAN+rVV10 single point, 2 runs (20 atoms): 28 s (108 k-points, light settings) and 50 s (32 k-points, spin-polarised) on 4 vCPUs (Intel Xeon).", "r²SCAN+rVV10 single point, 9 runs (spin-polarised, light settings): from 13 s (20 atoms, 108 k-points) to 70 s (40 atoms, 54 k-points) on 16 vCPUs, summing to 4.5 min.", "r²SCAN+rVV10 relaxation, 3 runs (20 atoms): from 30 s (324 k-points, 4 steps) to 45 s (108 k-points, spin-polarised, 6 steps) on 16 vCPUs (Intel Xeon), summing to 1.9 min.", "r²SCAN+rVV10 single point with band energies (20 atoms, 147 k-points, bands at 72 k-points): 40 s on 16 vCPUs (Intel Xeon).", "r²SCAN+rVV10 single point with density of states (20 atoms, 50 k-points, 400-point k-mesh for the density of states): 13 s on 16 vCPUs (Intel Xeon).", "r²SCAN+rVV10+SOC single point with density of states (20 atoms, 50 k-points, 400-point k-mesh for the density of states): 1.8 min on 16 vCPUs (Intel Xeon).", "Together these used 2.5 vCPU-hours."]}}